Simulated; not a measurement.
{"material": "amorphous Zn₀.₆Ti₀.₄O₁.₄ on Si", "family": "amorphous insulators on silicon, germanium and other cubic channels", "design": {"channel": "Si", "host": "Zn", "guest": "Ti", "share": 0.4, "nitrogen": 0}, "what": "one cell of amorphous Zn₀.₆Ti₀.₄O₁.₄", "formula": "Ti20Zn30O70", "method": "Quenched from the melt with the learned potential PET-MAD, which also gave the vibrations, and relaxed with its cell in r²SCAN (our DFT code). The gap with vibrations is from one snapshot, so its difference from the gap at rest is noisy. A gap is at Γ. It passes over one filled level for every 20 anions, and up to as many empty ones that are spread over fewer than ten atoms. The optical permittivity is from r²SCAN in VASP.", "check_against_measurements": {"summary": "This method failed its check, against internal photoemission from one group on 12 channels and photoemission from seven groups on silicon. Between channels, a change in the insulator's conduction edge over the channel's valence edge was 0.68 eV off (root mean square), where 0.5 was allowed and predicting no change gives 0.70. A change of insulator was 0.69 eV off for electrons, against 0.64, and 0.87 for holes, against 0.92. Without silica, both were about twice as far off as predicting no change. Against internal photoemission, the conduction edges of insulators other than silica lay 0.5 eV too low on silicon, on average, and 0.5 eV too high on germanium. Barriers for holes were 0.7 eV too high on average, and Al₂O₃'s and HfO₂'s on silicon 0.9 to 2.3 eV too high. Nine of the alloy channels weren't compared, SiGe among them. The channel's gap, which the barrier for electrons subtracts, is unchecked, as are the density, the permittivity and the bonds.", "properties": {}}, "caveats": ["By our own rule, a cell is partly crystallised if its cations' strongest Bragg peak is over half a perfect crystal's. Glassy ones have 0.15 to 0.4 of it, and some lie between.", "The hybrid's gaps of these glasses can miss those of real films by about 2 eV either way. Silica's is 9.9 eV against a measured 8.9 (Afanas'ev and Stesmans, 2000)."], "quench_ps": 15.6, "partly_crystallised": false, "density_g_cm3": 4.446, "optical_permittivity_zz": 4.174, "gap_ev": {"r2scan": 3.262, "hse06": 4.518, "dielectric_dependent_pbe0": 5.177, "dielectric_dependent_pbe0_with_vibrations": 4.951}, "cations": {"Ti": {"anions_around": 5.25, "median_bond_angstrom": 1.891}, "Zn": {"anions_around": 4.233, "median_bond_angstrom": 1.983}}, "largest_force_left_ev_angstrom": 0.042, "structure_from_learned_potential": {"lattice_angstrom": [[11.452, 0.0, 0.0], [0.0, 11.452, 0.0], [0.0, 0.0, 11.452]], "sites_fractional": [["O", 0.8688, 0.636, 0.5754], ["Ti", 0.3925, 0.1168, 0.232], ["O", 0.6238, 0.308, 0.3001], ["O", 0.4512, 0.9343, 0.4394], ["Ti", 0.1409, 0.0135, 0.1638], ["O", 0.6651, 0.5925, 0.7355], ["Ti", 0.9131, 0.383, 0.8724], ["Zn", 0.2425, 0.277, 0.3915], ["O", 0.3618, 0.3112, 0.2501], ["Ti", 0.8568, 0.4805, 0.58], ["O", 0.6673, 0.2016, 0.0598], ["O", 0.1277, 0.8333, 0.694], ["O", 0.9448, 0.6747, 0.7994], ["Zn", 0.6017, 0.3393, 0.476], ["O", 0.7681, 0.0154, 0.9339], ["O", 0.8861, 0.2292, 0.9019], ["O", 0.2509, 0.3998, 0.505], ["O", 0.0648, 0.4382, 0.8718], ["Zn", 0.9174, 0.2874, 0.4314], ["Zn", 0.0912, 0.5953, 0.8004], ["O", 0.1586, 0.7233, 0.9005], ["O", 0.0899, 0.7035, 0.4869], ["O", 0.9963, 0.9273, 0.5069], ["O", 0.5853, 0.889, 0.8009], ["O", 0.7571, 0.7788, 0.9072], ["Ti", 0.0566, 0.0846, 0.4638], ["Zn", 0.9651, 0.775, 0.6494], ["Zn", 0.7988, 0.6029, 0.8337], ["Ti", 0.4908, 0.4128, 0.2607], ["Ti", 0.1608, 0.7349, 0.0872], ["O", 0.3957, 0.0615, 0.6723], ["Zn", 0.721, 0.7121, 0.6196], ["O", 0.1722, 0.5658, 0.0912], ["Ti", 0.4976, 0.2751, 0.9901], ["Zn", 0.4744, 0.5947, 0.4967], ["O", 0.5527, 0.0999, 0.2577], ["O", 0.5788, 0.1918, 0.5388], ["Zn", 0.1095, 0.5296, 0.4827], ["O", 0.3357, 0.7161, 0.0352], ["Zn", 0.7224, 0.1795, 0.8828], ["O", 0.337, 0.3659, 0.999], ["O", 0.2041, 0.7624, 0.249], ["O", 0.4923, 0.6919, 0.86], ["Zn", 0.7957, 0.9101, 0.3013], ["O", 0.5589, 0.2066, 0.852], ["Zn", 0.9352, 0.0691, 0.9572], ["O", 0.6018, 0.6952, 0.512], ["Zn", 0.5673, 0.0739, 0.426], ["O", 0.8139, 0.48, 0.9567], ["Ti", 0.7352, 0.9361, 0.791], ["Zn", 0.6564, 0.4824, 0.0151], ["O", 0.1675, 0.0624, 0.824], ["O", 0.334, 0.6838, 0.4485], ["O", 0.6094, 0.6463, 0.0473], ["O", 0.7192, 0.072, 0.7098], ["Zn", 0.9921, 0.2176, 0.2064], ["Zn", 0.5922, 0.8334, 0.4342], ["O", 0.4864, 0.766, 0.2887], ["O", 0.0086, 0.0814, 0.1082], ["O", 0.0758, 0.2211, 0.3626], ["O", 0.4346, 0.158, 0.0675], ["O", 0.1713, 0.9025, 0.0473], ["Ti", 0.5963, 0.6731, 0.2073], ["Zn", 0.8782, 0.6902, 0.2068], ["O", 0.7565, 0.4137, 0.4744], ["O", 0.4149, 0.5528, 0.2071], ["O", 0.8431, 0.2723, 0.2674], ["Zn", 0.4243, 0.9138, 0.7455], ["Zn", 0.2848, 0.6054, 0.3022], ["O", 0.8571, 0.4163, 0.7295], ["Ti", 0.6016, 0.7766, 0.9432], ["Zn", 0.3737, 0.8949, 0.0515], ["Ti", 0.6991, 0.1898, 0.2134], ["O", 0.9106, 0.5265, 0.2278], ["O", 0.9856, 0.4224, 0.5124], ["O", 0.9987, 0.7263, 0.0852], ["O", 0.9892, 0.9251, 0.8849], ["Zn", 0.3231, 0.0326, 0.5174], ["O", 0.8094, 0.8559, 0.6675], ["O", 0.1493, 0.5045, 0.3177], ["Ti", 0.2282, 0.7532, 0.5852], ["Zn", 0.933, 0.7765, 0.9377], ["O", 0.2663, 0.3198, 0.7354], ["Ti", 0.3549, 0.8396, 0.3467], ["Zn", 0.7753, 0.4363, 0.2975], ["O", 0.3443, 0.9534, 0.2158], ["O", 0.1714, 0.1156, 0.5632], ["O", 0.7693, 0.0422, 0.2035], ["Zn", 0.3507, 0.5352, 0.0505], ["O", 0.3245, 0.8868, 0.881], ["O", 0.0791, 0.3449, 0.1332], ["O", 0.3409, 0.1363, 0.3827], ["O", 0.9113, 0.1386, 0.5113], ["O", 0.9343, 0.8114, 0.3108], ["O", 0.4451, 0.4963, 0.6429], ["O", 0.2367, 0.8776, 0.4734], ["O", 0.7036, 0.9594, 0.4378], ["Ti", 0.0631, 0.8373, 0.3957], ["Ti", 0.3191, 0.7108, 0.8677], ["Ti", 0.1472, 0.915, 0.8472], ["Zn", 0.6657, 0.0059, 0.0729], ["O", 0.1823, 0.5775, 0.6508], ["O", 0.4866, 0.4491, 0.4159], ["O", 0.5497, 0.888, 0.0443], ["O", 0.323, 0.5481, 0.8412], ["O", 0.2303, 0.1395, 0.1581], ["O", 0.5485, 0.4374, 0.8813], ["O", 0.3467, 0.7593, 0.693], ["Ti", 0.2888, 0.4492, 0.6448], ["Ti", 0.5172, 0.5469, 0.7813], ["O", 0.1015, 0.9893, 0.3205], ["O", 0.5474, 0.3872, 0.0987], ["Ti", 0.0635, 0.4919, 0.1867], ["Zn", 0.2258, 0.3954, 0.881], ["Zn", 0.5462, 0.1494, 0.6941], ["Zn", 0.2497, 0.1535, 0.7141], ["Zn", 0.2439, 0.3018, 0.1222], ["Zn", 0.8031, 0.0187, 0.5631], ["O", 0.7244, 0.7648, 0.2251], ["O", 0.6451, 0.5367, 0.2594]]}, "structure_after_r2scan": {"lattice_angstrom": [[11.277, -0.108, 0.092], [-0.108, 11.608, -0.295], [0.092, -0.295, 11.532]], "sites_fractional": [["O", 0.8652, 0.6336, 0.5792], ["Ti", 0.4003, 0.1258, 0.2298], ["O", 0.6264, 0.3181, 0.2929], ["O", 0.455, 0.9438, 0.4324], ["Ti", 0.1317, 0.0176, 0.1663], ["O", 0.6664, 0.5828, 0.7304], ["Ti", 0.9096, 0.3808, 0.8655], ["Zn", 0.2461, 0.2757, 0.3843], ["O", 0.3649, 0.3089, 0.2461], ["Ti", 0.8476, 0.4809, 0.5812], ["O", 0.6943, 0.1951, 0.0712], ["O", 0.1273, 0.8379, 0.6972], ["O", 0.9442, 0.6733, 0.8022], ["Zn", 0.5897, 0.3395, 0.4696], ["O", 0.7712, 0.0175, 0.9282], ["O", 0.891, 0.2287, 0.8963], ["O", 0.2418, 0.3966, 0.4993], ["O", 0.0608, 0.4395, 0.8733], ["Zn", 0.9259, 0.2824, 0.4366], ["Zn", 0.0873, 0.591, 0.8045], ["O", 0.1571, 0.7246, 0.9029], ["O", 0.0834, 0.7094, 0.4987], ["O", 0.9962, 0.9348, 0.5086], ["O", 0.5828, 0.8854, 0.8049], ["O", 0.7563, 0.7761, 0.9084], ["Ti", 0.061, 0.0864, 0.4626], ["Zn", 0.9691, 0.7647, 0.6555], ["Zn", 0.796, 0.6012, 0.8347], ["Ti", 0.4945, 0.4167, 0.2547], ["Ti", 0.1623, 0.7367, 0.0849], ["O", 0.3994, 0.0599, 0.6747], ["Zn", 0.7177, 0.709, 0.6229], ["O", 0.17, 0.5701, 0.0899], ["Ti", 0.4842, 0.2776, 0.9827], ["Zn", 0.4723, 0.5906, 0.506], ["O", 0.5587, 0.1074, 0.2638], ["O", 0.5722, 0.1984, 0.5376], ["Zn", 0.1087, 0.5341, 0.4835], ["O", 0.3363, 0.7257, 0.0314], ["Zn", 0.7238, 0.1812, 0.8975], ["O", 0.3304, 0.3548, 0.9921], ["O", 0.2154, 0.7622, 0.2516], ["O", 0.4921, 0.6897, 0.8538], ["Zn", 0.7965, 0.9064, 0.3007], ["O", 0.5644, 0.2072, 0.8538], ["Zn", 0.9431, 0.076, 0.9511], ["O", 0.5862, 0.7072, 0.5289], ["Zn", 0.5801, 0.0729, 0.427], ["O", 0.8104, 0.4804, 0.9504], ["Ti", 0.7329, 0.9377, 0.7867], ["Zn", 0.6518, 0.4829, 0.0102], ["O", 0.1663, 0.0663, 0.8287], ["O", 0.3176, 0.6534, 0.468], ["O", 0.6013, 0.6458, 0.0429], ["O", 0.7134, 0.0622, 0.7014], ["Zn", 0.9925, 0.2235, 0.2075], ["Zn", 0.5837, 0.8355, 0.4455], ["O", 0.475, 0.7582, 0.2944], ["O", 0.0041, 0.0855, 0.1085], ["O", 0.0804, 0.2139, 0.3604], ["O", 0.4432, 0.1579, 0.0666], ["O", 0.174, 0.9022, 0.0607], ["Ti", 0.5897, 0.6712, 0.203], ["Zn", 0.8768, 0.6869, 0.2061], ["O", 0.739, 0.4287, 0.4767], ["O", 0.4142, 0.5489, 0.1952], ["O", 0.8479, 0.2753, 0.2824], ["Zn", 0.425, 0.9165, 0.7455], ["Zn", 0.2915, 0.6103, 0.3017], ["O", 0.8573, 0.4096, 0.7234], ["Ti", 0.6005, 0.7763, 0.9435], ["Zn", 0.3758, 0.9038, 0.0453], ["Ti", 0.7085, 0.1882, 0.2209], ["O", 0.9073, 0.5263, 0.2253], ["O", 0.9778, 0.4277, 0.5045], ["O", 0.9971, 0.7295, 0.0859], ["O", 0.993, 0.9244, 0.8941], ["Zn", 0.3333, 0.0408, 0.5159], ["O", 0.8147, 0.852, 0.6697], ["O", 0.1464, 0.515, 0.3168], ["Ti", 0.2357, 0.7488, 0.5765], ["Zn", 0.9328, 0.779, 0.9415], ["O", 0.2599, 0.3188, 0.7293], ["Ti", 0.3529, 0.8562, 0.3276], ["Zn", 0.7727, 0.4408, 0.3037], ["O", 0.3588, 0.959, 0.2108], ["O", 0.1779, 0.1141, 0.5623], ["O", 0.7746, 0.0378, 0.2119], ["Zn", 0.3483, 0.5427, 0.0391], ["O", 0.3232, 0.8902, 0.8818], ["O", 0.0823, 0.3452, 0.1354], ["O", 0.3433, 0.139, 0.3796], ["O", 0.9146, 0.1396, 0.5137], ["O", 0.9345, 0.8061, 0.3174], ["O", 0.4385, 0.4917, 0.6434], ["O", 0.2448, 0.87, 0.4691], ["O", 0.7064, 0.9542, 0.4413], ["Ti", 0.064, 0.8373, 0.4024], ["Ti", 0.318, 0.7133, 0.8624], ["Ti", 0.1484, 0.9173, 0.842], ["Zn", 0.6798, 0.0035, 0.0749], ["O", 0.1756, 0.5704, 0.6559], ["O", 0.4817, 0.4535, 0.4089], ["O", 0.5547, 0.8908, 0.0465], ["O", 0.3196, 0.5478, 0.8557], ["O", 0.2337, 0.1354, 0.1587], ["O", 0.5405, 0.437, 0.8788], ["O", 0.3444, 0.758, 0.6966], ["Ti", 0.2785, 0.4438, 0.6399], ["Ti", 0.5153, 0.5415, 0.7802], ["O", 0.1063, 0.9836, 0.3225], ["O", 0.5515, 0.3787, 0.0906], ["Ti", 0.0637, 0.4938, 0.1865], ["Zn", 0.2224, 0.3955, 0.878], ["Zn", 0.5553, 0.1501, 0.6917], ["Zn", 0.2482, 0.1514, 0.717], ["Zn", 0.2446, 0.2945, 0.1205], ["Zn", 0.8175, 0.0067, 0.5629], ["O", 0.7209, 0.7626, 0.2237], ["O", 0.6429, 0.5392, 0.2502]]}, "run_times": ["r²SCAN and HSE06 on the channel's crystal in our DFT code (8 atoms): 26 s on 16 vCPUs (Intel Xeon).", "melt, quench and vibrations of the glass with PET-MAD, 6 runs (120 atoms): 2,623 to 2,769 s each on 4 vCPUs (AMD EPYC).", "r²SCAN relaxation of the glass in our DFT code, 6 runs (120 atoms): 228 to 1,535 s each on 16 vCPUs (AMD EPYC, Intel Xeon).", "levels of the glass in our DFT code, once with HSE06 and twice with dielectric-dependent PBE0, 6 runs (120 atoms): 412 to 1,030 s each on 16 vCPUs (AMD EPYC, Intel Xeon).", "melt and quench of the insulator on the channel with PET-MAD, 10 runs (236 atoms): 575 to 1,699 s each on 16 vCPUs (AMD EPYC, Intel Xeon).", "r²SCAN relaxation of the stack in our DFT code, 10 runs (236 atoms): 108 to 435 s each on 16 vCPUs (AMD EPYC, Intel Xeon)."]}